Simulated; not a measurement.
{"formula": "K2NaInAs2", "space_group": "Ibam", "property": "shifts of the vibrations at Γ with pressure", "method": {"name": "harmonic modes at Γ, from force constants by displacements in r²SCAN+rVV10, in cells with 2% less and more volume, with the shape and atoms relaxed", "program": "The DFT code, with our own scripts for the modes and their slopes", "known_error": "In our tests on 14 insulators without moments, half of 62 measured slopes, all under 10 cm⁻¹ per GPa, were met within 0.4, and nine in ten within 1.1."}, "notes": ["A Grüneisen parameter is −d ln ν/d ln V, and a slope is that times the frequency over the bulk modulus, both at zero pressure and 0 K.", "In our tests, two codes' Grüneisen parameters differed by up to 0.15 for lines above 170 cm⁻¹, and mostly by up to 0.4 for those from 90 to 150, and none under 90 was compared. For a line near 90 cm⁻¹ that pressure softens fast, they were −5.9 and −4.4.", "Polar modes are taken at their transverse frequencies.", "The remaining notes are on the crystal's structure and ground state.", "A real form can lie above another if it is made at high pressure or temperature. DFT can also misrank two forms, as r²SCAN puts rutile above anatase, and hcp Co above bcc.", "The gap in r²SCAN+rVV10 is typically 20 to 30% too narrow, by our tests."], "caution": "The crystal's structure or ground state is in some doubt; see the notes after the results.", "structure": {"cell": {"a": 6.72, "b": 15.215, "c": 6.738}, "sites": [["K", "8j", 0.2385, 0.175, 0], ["Na", "4a", 0, 0, 0.25], ["In", "4b", 0.5, 0, 0.25], ["As", "8j", 0.2192, 0.398, 0]], "relaxed_in": "r²SCAN+rVV10", "starting_structure": "a measured one from the Crystallography Open Database"}, "values": {"highest_mode_slope_cm-1_per_GPa": 11.2, "highest_mode_gruneisen_parameter": 1.33, "least_gruneisen_parameter_of_modes_from_50_cm-1": 0.6, "modes": [{"frequency_cm-1": 73, "symmetry": "B2g", "allowed_in": "Raman", "gruneisen_parameter": 1.1, "slope_cm-1_per_GPa": 3.3, "kinetic_energy_and_motion": "In 53%, As 24%, K 17%"}, {"frequency_cm-1": 75, "symmetry": "B3u", "allowed_in": "infrared", "gruneisen_parameter": 1.8, "slope_cm-1_per_GPa": 5.2, "kinetic_energy_and_motion": "K 57%, As 26%, In 16%"}, {"frequency_cm-1": 76, "symmetry": "B1g", "allowed_in": "Raman", "gruneisen_parameter": 0.7, "slope_cm-1_per_GPa": 2.1, "kinetic_energy_and_motion": "As 55%, K 37%"}, {"frequency_cm-1": 77, "symmetry": "Au", "allowed_in": "neither Raman nor infrared", "gruneisen_parameter": 2.0, "slope_cm-1_per_GPa": 6.2, "kinetic_energy_and_motion": "K 99%"}, {"frequency_cm-1": 80, "symmetry": "B1u", "allowed_in": "infrared", "gruneisen_parameter": 2.2, "slope_cm-1_per_GPa": 6.8, "kinetic_energy_and_motion": "K 77%"}, {"frequency_cm-1": 84, "symmetry": "B3g", "allowed_in": "Raman", "gruneisen_parameter": 0.9, "slope_cm-1_per_GPa": 3.0, "kinetic_energy_and_motion": "In 70%, As 27%"}, {"frequency_cm-1": 86, "symmetry": "Ag", "allowed_in": "Raman", "gruneisen_parameter": 1.5, "slope_cm-1_per_GPa": 5.2, "kinetic_energy_and_motion": "K 92%"}, {"frequency_cm-1": 88, "symmetry": "B2u", "allowed_in": "infrared", "gruneisen_parameter": 1.0, "slope_cm-1_per_GPa": 3.4, "kinetic_energy_and_motion": "As 40%, In 24%, Na 20%"}, {"frequency_cm-1": 90, "symmetry": "B3g", "allowed_in": "Raman", "gruneisen_parameter": 1.2, "slope_cm-1_per_GPa": 4.1, "kinetic_energy_and_motion": "K 93%"}, {"frequency_cm-1": 94, "symmetry": "B1g", "allowed_in": "Raman", "gruneisen_parameter": 1.0, "slope_cm-1_per_GPa": 3.6, "kinetic_energy_and_motion": "K 72%, As 23%"}, {"frequency_cm-1": 105, "symmetry": "B3u", "allowed_in": "infrared", "gruneisen_parameter": 1.1, "slope_cm-1_per_GPa": 4.5, "kinetic_energy_and_motion": "K 62%, As 33%"}, {"frequency_cm-1": 109, "symmetry": "B2u", "allowed_in": "infrared", "gruneisen_parameter": 1.3, "slope_cm-1_per_GPa": 5.4, "kinetic_energy_and_motion": "K 65%, As 35%"}, {"frequency_cm-1": 110, "symmetry": "B1g", "allowed_in": "Raman", "gruneisen_parameter": 1.0, "slope_cm-1_per_GPa": 4.4, "kinetic_energy_and_motion": "As 36%, In 32%, K 28%"}, {"frequency_cm-1": 110, "symmetry": "B2g", "allowed_in": "Raman", "gruneisen_parameter": 1.0, "slope_cm-1_per_GPa": 4.2, "kinetic_energy_and_motion": "K 75%"}, {"frequency_cm-1": 123, "symmetry": "Ag", "allowed_in": "Raman", "gruneisen_parameter": 1.9, "slope_cm-1_per_GPa": 9.4, "kinetic_energy_and_motion": "As 66%, K 34%"}, {"frequency_cm-1": 124, "symmetry": "B1u", "allowed_in": "infrared", "gruneisen_parameter": 0.9, "slope_cm-1_per_GPa": 4.5, "kinetic_energy_and_motion": "Na 48%, In 38%; stretches In–As"}, {"frequency_cm-1": 130, "symmetry": "B2u", "allowed_in": "infrared", "gruneisen_parameter": 1.9, "slope_cm-1_per_GPa": 9.5, "kinetic_energy_and_motion": "K 82%, As 16%"}, {"frequency_cm-1": 130, "symmetry": "Ag", "allowed_in": "Raman", "gruneisen_parameter": 1.1, "slope_cm-1_per_GPa": 5.4, "kinetic_energy_and_motion": "K 73%, As 27%"}, {"frequency_cm-1": 133, "symmetry": "B3u", "allowed_in": "infrared", "gruneisen_parameter": 1.9, "slope_cm-1_per_GPa": 10.2, "kinetic_energy_and_motion": "K 57%, As 37%"}, {"frequency_cm-1": 133, "symmetry": "B3g", "allowed_in": "Raman", "gruneisen_parameter": 0.9, "slope_cm-1_per_GPa": 4.6, "kinetic_energy_and_motion": "As 56%, In 21%, Na 21%; stretches In–As"}, {"frequency_cm-1": 139, "symmetry": "B1g", "allowed_in": "Raman", "gruneisen_parameter": 1.7, "slope_cm-1_per_GPa": 9.1, "kinetic_energy_and_motion": "K 57%, As 38%"}, {"frequency_cm-1": 144, "symmetry": "B2g", "allowed_in": "Raman", "gruneisen_parameter": 0.6, "slope_cm-1_per_GPa": 3.3, "kinetic_energy_and_motion": "As 37%, Na 35%, In 25%; stretches In–As"}, {"frequency_cm-1": 153, "symmetry": "Au", "allowed_in": "neither Raman nor infrared", "gruneisen_parameter": 0.8, "slope_cm-1_per_GPa": 4.7, "kinetic_energy_and_motion": "As 99%"}, {"frequency_cm-1": 162, "symmetry": "B1u", "allowed_in": "infrared", "gruneisen_parameter": 1.2, "slope_cm-1_per_GPa": 7.4, "kinetic_energy_and_motion": "Na 46%, As 38%, In 16%; stretches In–As"}, {"frequency_cm-1": 168, "symmetry": "Ag", "allowed_in": "Raman", "gruneisen_parameter": 1.0, "slope_cm-1_per_GPa": 6.4, "kinetic_energy_and_motion": "As 98%; stretches In–As"}, {"frequency_cm-1": 170, "symmetry": "B3u", "allowed_in": "infrared", "gruneisen_parameter": 0.94, "slope_cm-1_per_GPa": 6.3, "kinetic_energy_and_motion": "As 57%, In 32%; stretches In–As"}, {"frequency_cm-1": 173, "symmetry": "B2g", "allowed_in": "Raman", "gruneisen_parameter": 1.43, "slope_cm-1_per_GPa": 9.7, "kinetic_energy_and_motion": "Na 56%, As 32%"}, {"frequency_cm-1": 175, "symmetry": "B2u", "allowed_in": "infrared", "gruneisen_parameter": 1.37, "slope_cm-1_per_GPa": 9.4, "kinetic_energy_and_motion": "As 38%, Na 31%, In 20%; stretches In–As"}, {"frequency_cm-1": 192, "symmetry": "B1g", "allowed_in": "Raman", "gruneisen_parameter": 0.97, "slope_cm-1_per_GPa": 7.3, "kinetic_energy_and_motion": "In 48%, As 44%; stretches In–As"}, {"frequency_cm-1": 202, "symmetry": "B3g", "allowed_in": "Raman", "gruneisen_parameter": 1.48, "slope_cm-1_per_GPa": 11.7, "kinetic_energy_and_motion": "Na 79%"}, {"frequency_cm-1": 205, "symmetry": "B2u", "allowed_in": "infrared", "gruneisen_parameter": 0.84, "slope_cm-1_per_GPa": 6.7, "kinetic_energy_and_motion": "Na 42%, As 30%, In 24%; stretches In–As"}, {"frequency_cm-1": 212, "symmetry": "B1g", "allowed_in": "Raman", "gruneisen_parameter": 1.11, "slope_cm-1_per_GPa": 9.2, "kinetic_energy_and_motion": "Na 87%"}, {"frequency_cm-1": 215, "symmetry": "B3u", "allowed_in": "infrared", "gruneisen_parameter": 1.33, "slope_cm-1_per_GPa": 11.2, "kinetic_energy_and_motion": "Na 78%"}], "bulk_modulus_GPa": 25, "percent_change_of_axes_for_1_percent_of_volume": {"a": 0.37, "b": 0.31, "c": 0.32}}, "ground_state": {"method": "r²SCAN+rVV10", "program": "dft", "energy_above_hull_meV_per_atom": 9, "magnetic_order": "none"}, "notes_on_the_results": {"notes": ["A separate calculation of its harmonic spectrum, by frozen waves, found no imaginary mode at its own wavevectors.", "The remaining notes are on the crystal's structure and ground state.", "The crystal lies 9 meV per atom above another structure of this formula, one built by analogy with a form of K₂LiInAs₂, in space group Cmce."]}, "run_times": {"this_property": ["r²SCAN+rVV10 relaxation in a fixed cell, 6 runs (12 atoms, 120 k-points): from 9 s (1 step) to 17 s (3 steps) on 16 vCPUs (AMD EPYC), summing to 84 s.", "r²SCAN+rVV10 finite-difference Γ-point phonons with their ground state, 3 runs (12 atoms, 64 k-points): 74 s to 1.7 min each on 16 vCPUs (Intel Xeon), summing to 4.3 min.", "Together these used 91 vCPU-minutes."]}}